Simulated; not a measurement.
{"formula": "W2NCl8", "space_group": "P-1", "property": "magnetic ground state among collinear orders", "method": {"name": "r²SCAN+U+rVV10 (U = 3 eV on W)", "program": "dft", "known_error": "On oxides and halides with a U in our tests, it told rightly whether a magnet has a net moment or is an antiferromagnet in 158 of 184, missed measured ordered moments by 0.3 μB on average, and gave an order to 10 of 11 that really have none. Its competing phases and elements may have used one too. Put on one zero, their energies agreed within 0.13 meV per atom in nine of ten, but about one magnetic run in fifty ended in another state."}, "notes": ["The moments are spins alone, and a site's is that within a sphere whose radius is about 0.4 of its atom's shortest bond.", "A label such as Cl2 counts that element's sites, in the structure's order.", "The values with spin–orbit coupling rest on a further run, with no atom moved and the spins started along c. All the others leave it out."], "caution": "Some of these results are doubtful; see the notes after them.", "values": {"magnetic_order": "ferromagnetic", "kind_of_order_is_decided_in_this_method": false, "net_moment_μB_per_formula_unit": 1.0, "magnetisation_T": 0.043, "site_moments_μB": {"W": 0.26, "N": -0.23, "Cl2": 0.03}, "with_spin_orbit": {"sizes_of_spin_moments_μB": {"W": 0.25, "N": 0.22}, "net_spin_moment_μB_per_formula_unit": 0.97}, "without_it_on_the_same_k_points": {"sizes_of_spin_moments_μB": {"W": 0.26, "N": 0.23}, "net_spin_moment_μB_per_formula_unit": 1.0}, "list_of_orders": [{"order": "parallel spins", "energy_meV_per_magnetic_atom": 0}, {"order": "spins opposed in none of the W–W pairs at 3.90 Å, all at 5.99 Å and none at 6.04 Å", "energy_meV_per_magnetic_atom": 0.4}, {"order": "spins opposed in none of the W–W pairs at 3.90 Å, none at 5.99 Å and all at 6.04 Å", "energy_meV_per_magnetic_atom": 0.5}, {"order": "spins opposed in none of the W–W pairs at 3.90 Å, all at 5.99 Å and all at 6.04 Å", "energy_meV_per_magnetic_atom": 0.9}]}, "structure": {"cell": {"a": 6.237, "b": 6.308, "c": 6.953, "alpha": 89.76, "beta": 98.73, "gamma": 97.11}, "sites": [["W", "2i", 0.0528, 0.904, 0.7678], ["N", "1a", 0, 0, 0], ["Cl", "2i", 0.1128, 0.8036, 0.4129], ["Cl", "2i", 0.218, 0.6142, 0.8758], ["Cl", "2i", 0.2803, 0.2954, 0.3115], ["Cl", "2i", 0.3791, 0.1144, 0.7767]], "relaxed_in": "r²SCAN+U+rVV10 (U = 3 eV on W)", "starting_structure": "a calculated one from the Materials Project"}, "ground_state": {"method": "r²SCAN+U+rVV10", "program": "dft", "energy_above_hull_meV_per_atom": 40}, "notes_on_the_results": {"notes": ["By their coarse meshes of k-points, the list's energies can be several meV off.", "The magnetic order is undecided, since the lowest states are too close to rank with confidence. One of them has opposed spins and no net moment, and the values are for another. The pairs that N bridges at over 140° are W–N–W at 3.63 Å (180°).", "This is the lowest state found from 17 collinear starts. The list's distances and energies, per W, are from rougher runs with fewer k-points, on the structure relaxed from parallel spins. With the full k-points, and relaxed only where that promised a gain, the best other state lies 0.4 meV per W higher. In the rougher runs, an opposed order at +2.5 meV per W has a gap in r²SCAN+U+rVV10 that is 0.21 eV wider than parallel spins'. The list leaves out further states, from +1.8 up.", "Where a spin is spread over several atoms, as here, the gap in r²SCAN+U+rVV10 was mostly from a tenth to nearly all of HSE06's in our tests."]}}